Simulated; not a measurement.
{"formula": "RbF", "space_group": "Fm-3m", "property": "relaxed structure and ground state", "method": {"name": "PBE+D3", "program": "dft", "in_general": "The crystal is relaxed with density functional theory in a plane-wave PAW code, using PBE+D3, with spin. That is PBE, a GGA functional, with the D3(BJ) correction for dispersion forces. DFT starts from a learned potential's guess (PET-MAD or PET-OMat) where that lies near the starting structure, and from the starting structure too where the guess goes far. A few collinear magnetic orders are tried wherever a moment survives, and the relaxation keeps the starting symmetry unless such an order lowers it. All this is at 0 K, for perfectly ordered crystals, without zero-point energy, spin–orbit coupling or a Hubbard U."}, "structure": {"cell": {"a": 5.671}, "sites": [["Rb", "4a", 0, 0, 0], ["F", "4b", 0.5, 0.5, 0.5]], "relaxed_in": "PBE+D3", "starting_structure": "a measured one from the Crystallography Open Database", "before_relaxation": {"space_group": "Fm-3m", "cell": {"a": 5.64}, "sites": [["Rb", "4a", 0, 0, 0], ["F", "4b", 0.5, 0.5, 0.5]]}}, "values": {"volume_Å3_per_atom": 22.8, "density_g_per_cm3": 3.8, "formation_energy_eV_per_atom": -2.74, "band_gap_eV": 5.66, "least_direct_gap_eV": 5.73, "magnetic_order": "none"}, "measured": ["Measured at an unlisted temperature: a = 5.640 Å (Wyckoff, Crystal Structures, volume 1, 1963; COD 9008708). The relaxed volume is 1.7% larger."], "notes_on_the_results": {"notes": ["Relaxed RbF: space group Fm-3m, 2 atoms in the primitive cell, 22.80 Å³ per atom, 3.80 g/cm³", "Neighbours: Rb has 6 F at 2.84 Å [RbF₆ octahedron]. F has 6 Rb at 2.84 Å.", "Formation energy: −2.740 eV per atom, from bcc Rb (space group Im-3m) and F₂ molecules.", "Magnetism: no moments survive from a start with parallel spins.", "Band gap (PBE+D3): 5.66 eV, indirect, from X to Γ. The least direct gap is 5.73 eV, at Γ."]}, "run_times": {"this_calculation": ["PBE+D3 single point, 2 runs (2 atoms): 1 s (6×6×6 k-mesh, spin-polarised) and 1 s (9×9×9 k-mesh) on 4 vCPUs.", "PBE+D3 relaxation (2 atoms, 6×6×6 k-mesh, 4 steps): 2 s on 4 vCPUs (Intel Xeon).", "PBE+D3 single point with band energies, 2 runs (2 atoms, 6×6×6 k-mesh): 1 s (bands at 52 k-points) and 1 s (bands at 5 k-points) on 4 vCPUs (AMD EPYC).", "s-dftd3, D3 dispersion energies at several volumes (2 atoms): 1 s on 4 vCPUs (AMD EPYC).", "Together these used 28 vCPU-seconds."]}}